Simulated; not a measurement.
{"formula": "UPu2F8", "space_group": "C2/m", "property": "Bader charges", "method": {"name": "r²SCAN+U (U = 1 eV on uranium and 1 eV on Pu), with Bader's analysis of the density", "program": "our DFT code", "known_error": "In our tests on over 100 crystals, our DFT code's and VASP's mean charges of an element differed by 0.01 e in the median, and by about 0.3 e at most, in perchlorates, where our DFT code's match a calculation with all the electrons."}, "notes": ["A Bader charge is not an oxidation state: in a salt it's usually smaller, and in an alloy it also counts how the atoms share the space.", "Our own script averages the atoms' charges, and gives any maximum of the density on a bond between two like atoms of a non-metal or metalloid to those atoms.", "Electrons between the atoms, as in an electride, count as an atom's unless the density has a maximum there.", "The values leave out spin–orbit coupling.", "The remaining notes are on the crystal's structure and ground state.", "The ground state's moments on uranium and plutonium are the spins alone, without the orbital moments that spin–orbit coupling brings. The real moments on uranium and plutonium, and their order, may be quite different, and in many such metals they vanish.", "r²SCAN+U can choose the wrong magnetic order, or give one to a crystal that really has none."], "caution": "The crystal's structure or ground state is in some doubt; see the notes after the results.", "values": {"mean_charges_e": {"U": 2.4, "Pu": 2.05, "F": -0.81}, "mean_basin_volumes_Å3": {"U": 19.6, "Pu": 20.3, "F": 15.7}}, "structure": {"cell": {"a": 13.591, "b": 4.146, "c": 7.258, "beta": 100.45}, "sites": [["U", "2a", 0, 0, 0], ["Pu", "4i", 0.2399, 0, 0.74], ["F", "4i", 0.0677, 0, 0.7319], ["F", "4i", 0.1938, 0, 0.0674], ["F", "4i", 0.2925, 0, 0.4326], ["F", "4i", 0.4219, 0, 0.8615]], "relaxed_in": "r²SCAN+U (U = 1 eV on uranium and 1 eV on Pu)", "starting_structure": "a calculated one from the Alexandria database"}, "ground_state": {"method": "r²SCAN+U", "program": "our DFT code", "energy_above_hull_meV_per_atom": 141, "magnetic_order": "ferromagnetic", "kind_of_order_is_decided_in_this_method": false}, "notes_on_the_results": {"notes": ["The basins leave out 8% of the cell, where the density is under 0.001 electrons per bohr³.", "The remaining notes are on the crystal's structure and ground state.", "The lowest calculated mixture of competing phases rests on the fitted energy of U, with which that metal's compounds can be off by 1 eV for each of its atoms. Alloys and other metal-rich compounds of U are left out in r²SCAN+U, and one of them might lower the mixture.", "The magnetic order is undecided, since the lowest states are too close to rank with confidence.", "The ground state's Fermi level lies about 0.1 eV above a gap of about 0.8 eV, with 1 electron between them for every 11 atoms.", "The crystal comes out as a metal with its U, which suits insulators: a U favours moments, and an order of charges or orbitals that would open a gap can be missed."]}, "run_times": {"this_property": ["Our DFT code, r²SCAN+U single point with Bader charges (11 atoms, 576 k-points, spin-polarised): 3.2 min on 16 vCPUs (Intel Xeon)."]}}